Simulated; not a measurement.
{"formula": "SrCaMnS3", "space_group": "Pnma", "property": "band gap", "method": {"name": "HSE06, without phonons or spin–orbit coupling", "program": "dft", "known_error": "In our tests on eight chalcogenides of divalent manganese, HSE06 missed the measured gap by 0.3 eV on average, and was about 1 eV too narrow in the one oxide."}, "notes": ["Whether the gap is direct is judged in the zone of the magnetic cell, which is twice as large as the crystal's primitive cell and folds its bands.", "Excitations within a partly filled d shell can absorb light far below this gap.", "The remaining notes are on the crystal's structure and ground state.", "r²SCAN can choose the wrong magnetic order, or give one to a crystal that really has none."], "structure": {"cell": {"a": 8.466, "b": 4.063, "c": 15.875}, "sites": [["Sr", "4c", 0.0884, 0.25, 0.2125], ["Ca", "4c", 0.2311, 0.25, 0.9547], ["Mn", "4c", 0.1104, 0.25, 0.6263], ["S", "4c", 0.0272, 0.25, 0.4039], ["S", "4c", 0.1732, 0.25, 0.7747], ["S", "4c", 0.3668, 0.25, 0.5645]], "relaxed_in": "r²SCAN", "starting_structure": "a calculated one from the Open Quantum Materials Database"}, "values": {"band_gap_eV": 3.08, "gap_type": "direct", "least_direct_gap_eV": 3.08}, "ground_state": {"method": "r²SCAN", "program": "dft", "energy_above_hull_meV_per_atom": 63, "band_gap_eV": 2.24, "magnetic_order": "antiferromagnetic"}, "run_times": {"this_property": ["HSE06 single point with band energies (48 atoms, 6 k-points, bands at 7 k-points, spin-polarised): 2.6 min on 32 vCPUs (Intel Xeon)."]}}